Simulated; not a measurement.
{"formula": "Bi3ScO6", "space_group": "R-3", "property": "point defect", "of": {"defect": "interstitial H"}, "method": {"name": "DD-RSH-CAM supercell at one k-point, with the atoms held where r²SCAN left them after a search in PBEsol, and corrected for its size", "program": "VASP 6.6.1, with our DFT code for the band gap and the permittivities, and pydefect 0.10.1 for the correction", "known_error": "Hydrogen's levels were 0.13 eV from measured ones on average in eight semiconductors, though in wide gaps it came out deep where a shallow state is also seen."}, "notes": ["Charges from +1 to −1 were calculated, in a supercell of 60 atoms whose images lie 10.2 Å apart. There, at one mean-value k-point, away from Γ, VASP relaxed twelve defect structures with PBEsol, and then, with r²SCAN, the best at each charge that the defect held. A relaxation stops, often at its first step in the second functional, once it is predicted to gain under 4 meV more in the first or 8 meV in the second, and that gain is counted. One that runs out of steps may have up to 50 meV left. The size correction (after Kumagai and Oba) uses a static permittivity of 19 to 36 by axis.", "VASP then ran DD-RSH-CAM on four of the defect's structures and on the perfect cell, with the atoms held. Those are the states that were stable in r²SCAN or might become so, and the hybrid hasn't tested any other charge. The valence-band top is the perfect cell's highest level, moved by r²SCAN's step from its k-point to the true top, and the gap of 4.1 eV is DD-RSH-CAM's by our DFT code. These values leave out spin–orbit coupling, which narrows the ground state's gap by 0.24 eV. DD-RSH-CAM's share of exact exchange falls from 100% at short range to 18% at long range, which is the inverse of the crystal's electronic permittivity, and is half way between at 0.4 Å.", "Only its likeliest places were calculated, so a lower one may have been missed. Only the nearest neighbours are listed, so longer bonds may be left out.", "In our tests on nine oxides of Zn, Cd or main-group metals, DD-RSH-CAM's gap was always wider than the measured one, by 0.7 eV on average. So this gap may be too wide, and levels may lie nearer one edge or both than is given.", "The remaining notes are on the crystal's structure and ground state.", "With spin–orbit coupling a gap in r²SCAN is usually too narrow, so it needn't be nearer the real one than the gap without."], "structure": {"cell": {"a": 10.219, "c": 10.647}, "sites": [["Bi", "18f", 0.0488, 0.2577, 0.2023], ["Sc", "3a", 0, 0, 0], ["Sc", "3b", 0, 0, 0.5], ["O", "18f", 0.0213, 0.1723, 0.8767], ["O", "18f", 0.0533, 0.1965, 0.3928]], "relaxed_in": "r²SCAN", "starting_structure": "a calculated one from the Alexandria database"}, "values": {"host_band_gap_eV": 4.06, "stable_charges": [1, -1], "transition_levels": [{"charges": "+1/-1", "above_valence_band_eV": 3.17, "below_conduction_band_eV": 0.89}]}, "ground_state": {"method": "r²SCAN", "program": "our DFT code", "energy_above_hull_meV_per_atom": 59, "magnetic_order": "none"}, "notes_on_the_results": {"notes": ["As the Fermi level rises through the gap, the defect's charge goes from +1 to −1. (+1/−1) lies 3.17 eV above the valence-band top and 0.89 eV below the conduction-band bottom. It takes more than one electron at once (negative U), and there the charge 0 lies 0.45 eV higher.", "Counting from the valence-band top, the study from r²SCAN's energies, in HSE06's gap of 3.5 eV, has (+1/−1) at 2.50 eV. That puts (+1/−1) 0.96 eV below HSE06's conduction-band bottom.", "At a charge of +1, it has 1 O at 0.99 Å. At a charge of −1, it has 1 Bi at 1.88 Å.", "The remaining notes are on the crystal's structure and ground state.", "Without spin–orbit coupling, a wide gap in r²SCAN of an oxide of Bi is typically within about 10% of the measured edge of absorption."]}, "run_times": {"this_property": ["Our DFT code, r²SCAN DFPT permittivity and Born charges with their ground state (20 atoms, 54 k-points, further k-points of its own for the field's response): 19 s on 16 vCPUs (AMD EPYC).", "Our DFT code, RPA@r²SCAN dielectric matrix at one q-point with its ground state (20 atoms, 4 k-points, 1,339 empty bands, 150 eV screening cutoff): 23 s on 16 vCPUs (AMD EPYC).", "Our DFT code, DD-RSH-CAM single point (20 atoms, 54 k-points): 1.8 min on 16 vCPUs (AMD EPYC).", "Our DFT code, DD-RSH-CAM's screened stand-in single point with band energies (20 atoms, 54 k-points, bands at 1 k-point): 2.8 min on 16 vCPUs (AMD EPYC).", "Our DFT code, r²SCAN single point (20 atoms, 54 k-points): 15 s on 4 vCPUs (Intel Xeon 6975P-C).", "Our DFT code, HSE06 single point with band energies (20 atoms, 54 k-points, bands at 1 k-point): 1.8 min on 16 vCPUs (AMD EPYC).", "Our DFT code, r²SCAN single point with band energies (20 atoms, 81 k-points, bands at 4 k-points): 17 s on 4 vCPUs (AMD EPYC).", "Our DFT code, r²SCAN DFPT Γ-point phonons, permittivity and Born charges with their ground state (20 atoms, 54 k-points, further k-points of its own for the field's response): 67 s on 16 vCPUs (AMD EPYC).", "pydefect, finite-size charge corrections, 21 runs: 2 to 4 s each on 4 vCPUs, summing to 60 s.", "Its runs, timed or not, include those on the perfect crystal, and the semilocal search for the defect's structures."]}}